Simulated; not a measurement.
{"formula": "Y3CoC4", "space_group": "P-1", "property": "optical response and colour of a metal", "method": {"name": "r²SCAN", "program": "dft", "known_error": "In our tests on 21 metals, its reflectance near 633 nm missed the measured one by 4 percentage points in the median, but by 19 to 28 in copper, TiN and AuAl₂, and in an earlier test by 38 in VN."}, "notes": ["The spectrum is that of independent particles, without local fields or spin–orbit coupling. The free electrons' damping isn't calculated, but taken as 0.1 eV. The transitions between bands are smeared by 0.1 eV, and their lifetimes, which would smooth peaks and dips, are left out.", "A reflectance is a flat surface's at normal incidence, and the colour is that of its mirror reflection in daylight. They and ε are means over polarisations. The film is free-standing and has that mean ε, and the sunlight is AM1.5G. The sphere is far smaller than the wavelength, and a value for a range is a mean over photon energy.", "The lowest plasmon is taken as the first energy at which ε₁ rises through zero with an ε₂ under 2, or under 5 if that zero is sharp. The strongest peak of energy loss can lie far higher. Over 8 eV ε₁ often grazes zero, so the plasmon can be many eV wide, and another zero could have counted. Its energy hasn't been tested against measurement.", "The remaining notes are on the crystal's structure and ground state.", "The crystal's structure is within 0.1 Å of space group C2/m.", "r²SCAN puts the magnetic metals Cr, Fe and Co too low in energy beside many of their compounds, so one that has been made can seem unstable, most of all where that element is among its competing phases."], "values": {"unscreened_plasma_energy_of_free_electrons_eV": 2.89, "least_unscreened_plasma_energy_over_polarisations_eV": 2.06, "polarisation_of_plasmon_and_onset": "in the direction in which the crystal conducts best", "lowest_plasmon_eV": 14.16, "interband_onset_eV": null, "reflectance_percent": {"450 nm": 42, "550 nm": 46, "633 nm": 48, "650 nm": 50}, "permittivity_at_633_nm": {"ε1": -2.3, "ε2": 13}, "interband_ε2": {"0.5 eV": 38, "0.75 eV": 34, "1 eV": 26, "1.25 eV": 24, "1.5 eV": 23, "2 eV": 12, "3 eV": 8.6, "5 eV": 4.9}, "plasmonic_quality_−ε1/ε2_at_633_nm": 0.18, "colour_CIELAB": {"L*": 74, "a*": 1, "b*": 4, "C*": 4}, "sunlight_absorbed_by_an_opaque_piece_percent": 50, "daylight_through_a_10_nm_film_percent": 36, "width_of_hyperbolic_range_eV": 0.0, "absorption_of_a_small_sphere_in_water_um2_per_um3": {"400 to 700 nm": 20, "700 to 1350 nm": 6.0}, "mean_interband_ε2_from_800_to_2500_nm": 28}, "structure": {"cell": {"a": 3.576, "b": 4.063, "c": 8.242, "alpha": 98.77, "beta": 102.33, "gamma": 90.09}, "sites": [["Y", "1a", 0, 0, 0], ["Y", "2i", 0.1783, 0.7092, 0.3555], ["Co", "1e", 0.5, 0.5, 0], ["C", "2i", 0.3276, 0.7804, 0.6575], ["C", "2i", 0.4034, 0.6664, 0.8068]], "relaxed_in": "r²SCAN", "starting_structure": "a calculated one from the Alexandria database"}, "ground_state": {"method": "r²SCAN", "program": "dft", "energy_above_hull_meV_per_atom": 93, "magnetic_order": "none"}, "notes_on_the_results": {"notes": ["The free electrons' plasma energy is 2.89 eV (3.9 at 16° from c, 2.3 along a and 2.1 nearly perpendicular to the ac plane). The plasmon is given for light polarised in the direction in which the crystal conducts best. That polarisation's ε₁ first rises through zero at 4.95 eV, but with an ε₂ of 4.9 that is too damped to count as a plasmon. With such a loss a zero counts only if its width is under a fifth of its energy, and this one's width is more than that energy. The lowest zero that is sharp, or has little loss, is the plasmon at 14.16 eV.", "Up to 8 eV, the mean ε₂ of the transitions between bands has a local peak of 6.1 at 5.5 eV. For light polarised in the direction in which the crystal conducts best, the ε₂ of the transitions between bands is already over 1 at 0.3 eV, the lowest energy that is looked at, so no onset is given. A clear window, in which it stays under 1 just above the plasmon, is looked for only where the plasmon lies under 5 eV.", "At 633 nm, by axis, ε is −13 + 18i at 15° from c, 2.8 + 9.6i at 7° from a and 3.4 + 11i at 19° from b. Depending on the polarisation, the reflectance runs from 37 to 69%, a contrast of 32 points.", "The absorption of a small sphere of it in water has no strong, clear peak between 0.5 and 5 eV, but rises to 54 μm² per μm³ by 5 eV. The sphere's plasmon needs ε₁ near −3.5 and a small ε₂.", "From 0.38 eV to 4.96 eV, ε₁ is negative for one polarisation and positive for another, and that is the widest of several such stretches. But to count as hyperbolic it has to be larger in size than ε₂ in both, and no such range is 0.05 eV wide. Within that stretch it comes nearest at 3.60 eV, where ε is −3.8 + 6.2i at 22° from c and 3.5 + 6.4i at 27° from b."]}, "run_times": {"this_property": ["r²SCAN single point with independent-particle optics (8 atoms, 540 k-points, 270-point k-mesh for the optics, 90 bands, k·p interpolation between the k-points): 36 s on 16 vCPUs (AMD EPYC)."]}}